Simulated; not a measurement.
{"formula": "BiS2", "space_group": "C2/m", "property": "electric field gradients and quadrupole couplings", "method": {"name": "r²SCAN+rVV10", "program": "dft", "known_error": "In our tests on 74 crystals, 83 quadrupole couplings of various elements lay typically 10% from the measured ones, and within 25% four times in five, though small ones can be far off."}, "notes": ["The gradients are for atoms at rest. Vzz is the tensor's principal value of largest size. A coupling is the size of eQVzz/h, for the isotope's tabulated quadrupole moment Q (Stone, IAEA, INDC(NDS)-0833, 2021, and for Bi arXiv:2503.19488). A site's number counts its element's sites in the structure's order. The gradients are calculated with harder PAW data than usual, which can change the gradients at elements other than Bi by about a tenth.", "Spin–orbit coupling is left out, which can move the gradients at and beside Bi. In our tests it moved some heavy elements' by next to nothing, and Bi's in Bi₂Se₃ by over half.", "The remaining notes are on the crystal's structure and ground state.", "Without spin–orbit coupling, the gap in r²SCAN+rVV10 of a compound of Pb, Bi or Po can be far wider than the real one, as it is in PbTe and Bi₂Te₃.", "With spin–orbit coupling a gap in r²SCAN+rVV10 is usually too narrow, so it needn't be nearer the real one than the gap without."], "values": {"sites": {"Bi1": {"Vzz_1e21_V_per_m2": -24.6, "asymmetry": 0.2, "Vzz_axis": "towards a neighbouring S", "isotope": "209Bi", "quadrupole_coupling_size_MHz": 251, "highest_NQR_line_MHz": 41.7}, "Bi2": {"Vzz_1e21_V_per_m2": -23.0, "asymmetry": 0.27, "Vzz_axis": "along c", "isotope": "209Bi", "quadrupole_coupling_size_MHz": 235, "highest_NQR_line_MHz": 38.9}, "S1": {"Vzz_1e21_V_per_m2": 4.0, "asymmetry": 0.3, "isotope": "33S", "quadrupole_coupling_size_MHz": 6.71, "highest_NQR_line_MHz": 3.4}, "S2": {"Vzz_1e21_V_per_m2": 5.28, "asymmetry": 0.41, "isotope": "33S", "quadrupole_coupling_size_MHz": 8.87, "highest_NQR_line_MHz": 4.55}, "S3": {"Vzz_1e21_V_per_m2": 20.9, "asymmetry": 0.07, "isotope": "33S", "quadrupole_coupling_size_MHz": 35.1, "highest_NQR_line_MHz": 17.6}, "S4": {"Vzz_1e21_V_per_m2": 21.9, "asymmetry": 0.01, "isotope": "33S", "quadrupole_coupling_size_MHz": 36.7, "highest_NQR_line_MHz": 18.4}}}, "structure": {"cell": {"a": 15.835, "b": 4.021, "c": 11.404, "beta": 127.47}, "sites": [["Bi", "4i", 0.1053, 0, 0.3844], ["Bi", "4i", 0.203, 0, 0.1047], ["S", "4i", 0.1565, 0, 0.841], ["S", "4i", 0.2866, 0, 0.6509], ["S", "4i", 0.4229, 0, 0.4653], ["S", "4i", 0.4642, 0, 0.052]], "relaxed_in": "r²SCAN+rVV10", "starting_structure": "a calculated one from the Materials Project"}, "ground_state": {"method": "r²SCAN+rVV10", "program": "dft", "energy_above_hull_meV_per_atom": 11, "magnetic_order": "none"}, "notes_on_the_results": {"notes": ["By Löwdin's projections, Bi1's p orbital along the axis of Vzz holds 0.78 electrons, and the two across it 0.72 each on average; Bi2's p orbital along the axis of Vzz holds 0.77 electrons, and the two across it 0.71 each on average. These counts move charge from anions to cations, so they compare only between sites with like neighbours, and to about 0.03 electron. So small an imbalance says little about the gradient."]}, "run_times": {"this_property": ["r²SCAN+rVV10 single point with electric field gradients (12 atoms, 135 k-points, 800 eV cutoff): 20 s on 16 vCPUs (Intel Xeon).", "r²SCAN+rVV10 single point (12 atoms, 135 k-points): 11 s on 16 vCPUs (Intel Xeon).", "Together these used 8.3 vCPU-minutes."]}}